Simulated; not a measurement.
{"formula": "CaSnO3", "space_group": "R-3", "property": "point defect", "of": {"defect": "Sn vacancy"}, "method": {"name": "HSE06 supercell at one k-point, with the atoms held where r²SCAN left them after a search in PBEsol, and corrected for its size", "program": "VASP 6.6.1, with our DFT code for the band gap and the permittivities, and pydefect 0.10.1 for the correction", "known_error": "This sort of defect wasn't checked systematically, but donors' levels deeper than 0.1 eV were 0.3 eV from measured ones on average, and anion vacancies' 0.5 eV; it binds localised holes less deeply than our study in r²SCAN, by up to 2 eV in the widest gaps."}, "notes": ["VASP then ran HSE06 on seven of the defect's structures and on the perfect cell, with the atoms held. Those are the states that were stable in r²SCAN or might become so, and the hybrid hasn't tested any other charge. The valence-band top is the perfect cell's highest level, moved by r²SCAN's step from its k-point to the true top, and the gap of 4.8 eV is HSE06's by our DFT code. These values leave out spin–orbit coupling, which hardly changes the ground state's gap.", "At a charge of −2 or above, the vacancy's holes can bond the anions around it in many ways. So further starting structures brought those anions together, or moved one towards the empty site. The most promising new structures, if any, were also relaxed in r²SCAN, and count where it finds them clearly lower. A still lower one isn't ruled out.", "Only the nearest neighbours are listed, so longer bonds may be left out.", "The remaining notes are on the crystal's structure and ground state.", "A real form can lie above another if it is made at high pressure or temperature. DFT can also misrank two forms, as r²SCAN puts rutile above anatase, and hcp Co above bcc.", "The gap in r²SCAN is typically 20 to 30% too narrow, by our tests."], "caution": "Some of these results are doubtful; see the notes after them.", "structure": {"cell": {"a": 5.502, "c": 15.3}, "sites": [["Ca", "6c", 0, 0, 0.1376], ["Sn", "6c", 0, 0, 0.3456], ["O", "18f", 0.0195, 0.3885, 0.924]], "relaxed_in": "r²SCAN", "starting_structure": "a measured one from the Crystallography Open Database"}, "values": {"host_band_gap_eV": 4.79, "stable_charges": null, "transition_levels": [{"charges": "+3/+1", "above_valence_band_eV": null, "below_conduction_band_eV": null}, {"charges": "+1/0", "above_valence_band_eV": null, "below_conduction_band_eV": null}, {"charges": "0/-3", "above_valence_band_eV": null, "below_conduction_band_eV": null}, {"charges": "-3/-4", "above_valence_band_eV": 3.25, "below_conduction_band_eV": 1.55}]}, "ground_state": {"method": "r²SCAN", "program": "our DFT code", "energy_above_hull_meV_per_atom": 13, "magnetic_order": "none"}, "notes_on_the_results": {"notes": ["Charges from +4 to −4 were calculated, in a supercell of 60 atoms whose images lie 9.8 Å apart. There, at one mean-value k-point, away from Γ, VASP relaxed 72 defect structures with PBEsol, and then, with r²SCAN, the best at each charge that the defect held. A relaxation stops, often at its first step in the second functional, once it is predicted to gain under 4 meV more in the first or 8 meV in the second, and that gain is counted. One that runs out of steps may have up to 50 meV left. The size correction (after Kumagai and Oba) uses a static permittivity of 10.1.", "The study in r²SCAN has these doubts. The closed shell at a charge of +2 came out unstable beside a stable open one, from whose structure it wasn't started. So a lower form or spin of it may have been missed, and its energy and levels aren't settled. That charge may be the lowest in mid-gap, so the energy there isn't settled. With the Fermi level at the conduction-band bottom, Ca on Sn's site and a distant vacancy of Ca together cost 3.2 eV less, so there this vacancy may turn into such a pair. By this method a hole also traps itself in the perfect crystal, by 0.66 eV, so no more than the rest of its depth binds it to the defect. Whether a charge more positive than −2 is stable isn't known, since that turns on an energy that this method can't give. The hybrid ran only on its structures, so a level beside a charge of +2 isn't settled here either.", "As the Fermi level rises through the gap, the defect's charge seems to go from +3 to +1, then 0, then −3, then −4. (+3/+1) isn't settled, and came out 0.87 eV above the valence-band top and 3.93 eV below the conduction-band bottom. It takes more than one electron at once (negative U), and there the charge +2 lies 1.01 eV higher. (+1/0) isn't settled, and came out 1.93 eV above the valence-band top and 2.87 eV below the conduction-band bottom. (0/−3) isn't settled: at a charge of −1, a further hole may well be held like the one before it, but this method can't show by how much. The charge of 0 may not be stable at all, since the state at a charge of −2 may lie lower. (−3/−4) lies 3.25 eV above the valence-band top and 1.55 eV below the conduction-band bottom.", "Counting from the valence-band top, the study from r²SCAN's energies, in the same gap, has (+3/+1) at 0.74 eV; (+1/0) at 1.93 eV; (0/−3) unsettled at 2.48 eV; (−3/−4) at 3.71 eV. That study's energy at a charge of −3 isn't plain r²SCAN's, whose self-interaction tends to spread a carrier. The trapped hole's energy is taken from its orbital, as calculated in the same structure without that carrier. Not all of that study's levels are settled.", "At a charge of −4, its 6 nearest O (at first 2.06 to 2.12 Å away) move about 0.3 Å outwards. At a charge of −3, with one unpaired electron and 75% of the atoms' spin on one O, its 6 nearest O (at first 2.06 to 2.12 Å away) move about 0.3 Å outwards. At a charge of 0, one O atom nearby moves 2.0 Å, into the empty site, and then has 2 O at 1.47 to 1.50 Å. At a charge of +1, with one unpaired electron and 93% of the atoms' spin on three O, one O atom nearby moves 1.9 Å, into the empty site, and then has 2 O at 1.38 Å. At a charge of +3, with one unpaired electron and 92% of the atoms' spin on two O, one O atom nearby moves 1.8 Å, into the empty site, and then has 2 O at 1.42 to 1.49 Å, while one other O atom moves 1.6 Å, and 5 atoms have between them formed 3 O–O bonds of 1.35 to 1.49 Å.", "At a charge of +1, HSE06 leaves a force of 2.0 eV/Å, net of any in the perfect cell, on an atom, so that state might gain up to some tenths of an eV by relaxing. With self-interaction taken out, the study in r²SCAN traps a hole 3.71 eV from the valence-band top, at a charge of −3. Methods can differ by half an eV or more on such a carrier, even on one structure.", "These further numbers aren't settled. By HSE06's own states, at +4, +3, +2, +1, 0, −3 and −4, (0/−3) lies 2.08 eV below the conduction-band bottom.", "HSE06 often makes so wide a gap too narrow, by a few tenths of an eV or, in the widest, by over 2 eV, so levels may lie further from one edge or both than is given, and one just inside the true gap may be missed.", "The remaining notes are on the crystal's structure and ground state.", "The crystal lies 13 meV per atom above another structure of this formula, a measured one (COD 9015404) in space group Pnma."]}, "run_times": {"this_property": ["Our DFT code, HSE06 single point with band energies (10 atoms, 50 k-points, bands at 2 k-points): 24 s on 16 vCPUs (AMD EPYC).", "Our DFT code, r²SCAN single point with band energies (10 atoms, 196 k-points, bands at 4 k-points): 8 s on 4 vCPUs (AMD EPYC).", "Our DFT code, r²SCAN DFPT Γ-point phonons, permittivity and Born charges with their ground state (10 atoms, 4×4×4 k-mesh, further k-points of its own for the field's response): 13 s on 16 vCPUs (AMD EPYC).", "pydefect, finite-size charge corrections, 87 runs: 1 to 4 s each on 4 vCPUs, summing to 3.8 min.", "Its runs, timed or not, include those on the perfect crystal, and the semilocal search for the defect's structures."]}}